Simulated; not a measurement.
{"formula": "Ba2Nd2Cu2Ti2O11", "space_group": "P4/mmm", "property": "band gap and magnetic moments under pressure", "method": {"name": "r²SCAN, from cells of slightly less and more volume with the shape and atoms relaxed, at 0 K", "program": "our DFT code", "known_error": "In our tests of r²SCAN on nine mostly stiff crystals without moments, the gap's dE/d ln V was on average 1.0 eV from the measured one and its dE/dP 7 meV per GPa, though a soft crystal's error per GPa can be many times that, and those tests say nothing of a magnet's slopes; none of those tests used our PAW files with 4f in the core."}, "notes": ["With 4f held in the core, the band edges are those of the other electrons, and the real crystal may have a 4f level between them.", "The remaining notes are on the crystal's structure and ground state.", "Nd is calculated as trivalent, with its 4f electrons held in the core, so their moment and levels are left out. Its PAW file is pslibrary's, regenerated with an added f projector that was set by agreement with VASP.", "r²SCAN can choose the wrong magnetic order, or give one to a crystal that really has none."], "caution": "Some of these results are doubtful; see the notes after them.", "structure": {"cell": {"a": 3.907, "c": 15.822}, "sites": [["Ba", "2g", 0, 0, 0.2665], ["Nd", "1a", 0, 0, 0], ["Nd", "1b", 0, 0, 0.5], ["Cu", "2h", 0.5, 0.5, 0.3929], ["Ti", "2h", 0.5, 0.5, 0.1265], ["O", "1c", 0.5, 0.5, 0], ["O", "2h", 0.5, 0.5, 0.243], ["O", "4i", 0, 0.5, 0.1134], ["O", "4i", 0, 0.5, 0.4032]], "relaxed_in": "r²SCAN", "starting_structure": "a measured one from the Crystallography Open Database"}, "values": {"gap_slope_with_pressure_meV_per_GPa": 6.8, "gap_slope_with_log_volume_eV": -0.96, "least_direct_gap_slope_with_log_volume_eV": null, "log_moment_slope_with_log_volume": 0.09, "hydrostatic_bulk_modulus_GPa": 141}, "ground_state": {"method": "r²SCAN", "program": "our DFT code", "energy_above_hull_meV_per_atom": 0, "band_gap_eV": 0.48, "magnetic_order_without_4f_moments": "antiferromagnetic"}, "notes_on_the_results": {"notes": ["With 2% less and more volume (steps of 0.02 in ln V), and the shape and atoms relaxed, in the same magnetic order, the pressure changes by +3.00 and −2.66 GPa, which is a bulk modulus of 141 GPa. Each 1% of volume changes a by 0.22% and c by 0.56%.", "The r²SCAN gap changes by +20 meV when squeezed and by −19 meV when stretched, so dE/d ln V is −0.96 eV and dE/dP is 6.8 meV per GPa.", "The least direct gap changes by +22 meV when squeezed and by −41 meV when stretched. Those make no single slope. The squeezed side alone gives a dE/d ln V of −1.08 eV and the stretched side −2.06, and neither counts as a result.", "The integral of the spin density's size, which is 0.07 μB per atom, changes by −0.24% when squeezed and by +0.12% when stretched, so d ln m/d ln V is 0.09.", "A slope of under 1 eV in the volume is within the method's error, so even its sign is unsure.", "The remaining notes are on the crystal's structure and ground state.", "Without a U, the gap in r²SCAN of a compound with moments on an open d shell can be several times too narrow."]}, "run_times": {"this_property": ["Our DFT code, r²SCAN relaxation in a fixed cell, 5 runs (38 atoms, 100 k-points, spin-polarised): from 56 s (3 steps) to 2.1 min (6 steps) on 16 vCPUs (AMD EPYC), summing to 7.3 min.", "Our DFT code, r²SCAN single point with band energies, 3 runs (38 atoms, 100 k-points, bands at 23 k-points, spin-polarised): 45 to 49 s each on 16 vCPUs (AMD EPYC), summing to 2.4 min.", "Together these used 2.6 vCPU-hours."]}}